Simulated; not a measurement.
{"formula": "Ag5Au6In", "space_group": "Immm", "property": "Mössbauer parameters", "of": {"nucleus": "197Au"}, "method": {"name": "r²SCAN", "program": "dft", "known_error": "Those of linear gold(I) were 11 to 38% too small, and those of square-planar gold(III) up to 1.9 mm/s off, most of all where the measured one is near zero."}, "notes": ["Spin–orbit coupling is left out, which can move the gradients at and beside Au and In. In our tests it moved some heavy elements' by next to nothing, and Bi's in Bi₂Se₃ by over half.", "Where the asymmetry is near 1, the signs and Vzz's axis say little."], "caution": "Some of these results are doubtful; see the notes after them.", "structure": {"cell": {"a": 4.142, "b": 8.253, "c": 12.426}, "sites": [["Ag", "2a", 0, 0, 0], ["Ag", "4i", 0, 0, 0.328], ["Ag", "4j", 0.5, 0, 0.1637], ["Au", "4h", 0, 0.2486, 0.5], ["Au", "8l", 0, 0.2514, 0.1672], ["In", "2d", 0.5, 0, 0.5]], "relaxed_in": "r²SCAN", "starting_structure": "a calculated one from the Alexandria database"}, "values": {"sites": {"Au1": {"isomer_shift_mm_per_s": null, "quadrupole_splitting_mm_per_s": 0.78, "Vzz_1e21_V_per_m2": 6.54, "asymmetry": 0.89, "Vzz_axis": "along b"}, "Au2": {"isomer_shift_mm_per_s": null, "quadrupole_splitting_mm_per_s": 0.55, "Vzz_1e21_V_per_m2": 4.97, "asymmetry": 0.53, "Vzz_axis": "at 35° to its shortest bond (to Ag)"}}}, "ground_state": {"method": "r²SCAN", "program": "dft", "energy_above_hull_meV_per_atom": 13, "magnetic_order": "none"}, "notes_on_the_results": {"notes": ["The parameters are for atoms at rest. Velocities are for the γ ray of 77.3 keV. The splitting has the sign of eQVzz, for the ground level's tabulated quadrupole moment Q of +547 mb (Stone, IAEA, INDC(NDS)-0833, 2021). A site's number counts its element's sites in the structure's order.", "At Au1 the isomer shift comes out as +0.90 mm/s.", "At Au1, a coarser mesh of k-points changes the quadrupole splitting by 0.11 mm/s.", "At Au2 the isomer shift comes out as +0.67 mm/s.", "At Au2, a coarser mesh of k-points changes the quadrupole splitting by 0.04 mm/s.", "By Löwdin's projections in the DFT code, Au1's d orbitals hold 9.76 electrons, and dxy + dx²−y² − (dxz + dyz)/2 − dz² is 0.00, with z along the axis of Vzz; Au2's d orbitals hold 9.77 electrons, and dxy + dx²−y² − (dxz + dyz)/2 − dz² is 0.00, with z along the axis of Vzz. These counts move charge from anions to cations, so they compare only between sites with like neighbours, and to about 0.03 electron. A positive imbalance makes Vzz more positive, but uneven p orbitals, which aren't counted, often outweigh it.", "The isomer shift is against a source in Pt, from the density at the nucleus by a straight line that is fitted to the measured shifts of 12 sites. It misses those by nearly a fifth of their range, so the shift isn't given as a value."]}, "run_times": {"this_property": ["r²SCAN single point with electric field gradients (12 atoms, 864 k-points): 2.8 min on 4 vCPUs (Intel Xeon).", "r²SCAN single point with electric field gradients on a coarser k-mesh as a check (12 atoms, 400 k-points): 51 s on 4 vCPUs (Intel Xeon).", "r²SCAN single point (12 atoms, 400 k-points): 37 s on 4 vCPUs (AMD EPYC).", "Together these used 17 vCPU-minutes."]}}